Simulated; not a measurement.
{"formula": "Cu3Au", "space_group": "Pm-3m", "property": "sound speeds, the Debye temperature, and rough estimates of the thermal conductivity", "method": {"name": "Christoffel's equation for sound, starting from the crystal as relaxed in PBEsol", "program": "dft", "run_in": "PBEsol", "by_quantity": ["Debye temperature, longitudinal speed of sound, transverse speed of sound: PBEsol, from the elastic constants"], "in_general": "The elastic constants, from strained cells in the ground state's own method, give the speeds and the Debye temperature. Cahill's model gives the conductivity of a glass, and Slack's formula a rough one for the crystal, with no scattering calculated and the anharmonicity guessed from Poisson's ratio. In our test on 51 measured crystals, with r²SCAN's elastic constants, Slack's was typically off by a factor of 2.6, either way. The ground state's own program gives the stresses. Our own scripts fit the elastic constants to them, and apply the published formulas."}, "values": {"longitudinal_sound_speed_of_a_polycrystal_in_km/s": 4.43, "shear_sound_speed_of_a_polycrystal_in_km/s": 2.12, "Debye_mean_of_the_sound_speeds_in_km/s": 2.35, "highest_sound_speed_in_any_direction_in_km/s": 4.71, "lowest_sound_speed_in_any_direction_in_km/s": 1.62, "acoustic_impedance_of_a_polycrystal_in_MRayl": 55.7, "Debye_temperature_from_the_elastic_constants_in_K": 300, "least_lattice_thermal_conductivity_at_300_K_by_Cahill's_model_in_W/(m_K)": 0.81, "lattice_thermal_conductivity_at_300_K_by_Slack's_formula_in_W/(m_K)": null}, "structure": {"cell": {"a": 3.713}, "sites": [["Cu", "3c", 0, 0.5, 0.5], ["Au", "1a", 0, 0, 0]], "relaxed_in": "PBEsol", "starting_structure": "a measured one from the Crystallography Open Database"}, "notes_on_the_results": {"notes": ["Sound, from the elastic constants by the DFT code's PBEsol: in a polycrystal 4.43 km/s lengthwise and 2.12 in shear, from a bulk modulus of 171 GPa, a shear modulus of 56.4 GPa and a density of 12.57 g/cm³. Its acoustic impedance is 55.7 MRayl.", "The three waves' speeds in km/s are 4.14, 2.54 and 2.54 along a. Over all directions they range from 1.62 to 4.71.", "Debye temperature: 300 K, from a mean speed of 2.35 km/s, which is over the single crystal's directions and weights the slowest waves most.", "Cahill's model gives 0.81 W/(m K) at 300 K for the conductivity that its lattice would have as a glass, which is roughly the least that it could have.", "In PBEsol it is a metal, whose electrons carry and scatter heat, so Slack's estimate is left out."]}, "run_times": {"this_calculation": ["PBEsol relaxation in a fixed cell for the elastic constants, 2 runs (4 atoms, 20×20×20 k-mesh, 1 step): 10 to 12 s each on 16 vCPUs (AMD EPYC)."]}}